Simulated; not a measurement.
{"formula": "Sr2MgWO6", "space_group": "I4/m", "property": "point defect", "of": {"defect": "Li on Mg's site"}, "method": {"name": "HSE06 supercell at one k-point, with the atoms held where r²SCAN left them after a search in PBEsol, and corrected for its size", "program": "VASP 6.6.1, with our DFT code for the band gap and the permittivities, and pydefect 0.10.1 for the correction", "known_error": "Only two deep acceptors' levels were checked, which were 0.06 and 0.13 eV deeper than measured."}, "notes": ["Charges from +3 to −1 were calculated, in a supercell of 60 atoms whose images lie 9.7 Å apart. There, at one mean-value k-point, away from Γ, VASP relaxed 16 defect structures with PBEsol, and then, with r²SCAN, the best at each charge that the defect held. A relaxation stops, often at its first step in the second functional, once it is predicted to gain under 4 meV more in the first or 8 meV in the second, and that gain is counted. One that runs out of steps may have up to 50 meV left. The size correction (after Kumagai and Oba) uses a static permittivity of 19 to 22 by axis.", "Only the nearest neighbours are listed, so longer bonds may be left out.", "In such a compound of W, HSE06's gap may be too wide as well as too narrow, and the levels' depths err with it.", "The remaining notes are on the crystal's structure and ground state.", "In a wide-gap oxide of Ti, V, Nb, Ta, Mo or W, the gap in r²SCAN is typically 0 to 15% below the measured edge of absorption, by our tests."], "caution": "Some of these results are doubtful; see the notes after them.", "values": {"host_band_gap_eV": 4.46, "stable_charges": null, "transition_levels": [{"charges": "+2/-1", "above_valence_band_eV": null, "below_conduction_band_eV": null}]}, "structure": {"cell": {"a": 5.57, "c": 7.971}, "sites": [["Sr", "4d", 0, 0.5, 0.25], ["Mg", "2a", 0, 0, 0], ["W", "2b", 0, 0, 0.5], ["O", "4e", 0, 0, 0.259], ["O", "8h", 0.2238, 0.2946, 0]], "relaxed_in": "r²SCAN", "starting_structure": "a calculated one from the Materials Project"}, "ground_state": {"method": "r²SCAN", "program": "our DFT code", "energy_above_hull_meV_per_atom": 0, "magnetic_order": "none"}, "notes_on_the_results": {"notes": ["VASP then ran HSE06 on four of the defect's structures and on the perfect cell, with the atoms held. Those are the states that were stable in r²SCAN or might become so, and the hybrid hasn't tested any other charge. The valence-band top is the perfect cell's highest level, moved by r²SCAN's step from its k-point to the true top, and the gap of 4.5 eV is HSE06's by our DFT code. These values leave out spin–orbit coupling, which narrows the ground state's gap by 0.02 eV.", "The study in r²SCAN has these doubts. The closed shell at a charge of +1 came out unstable beside a stable open one, from whose structure it wasn't started. So a lower form or spin of it may have been missed, and its energy and levels aren't settled. The hybrid ran only on its structures, so a level beside a charge of +1 isn't settled here either.", "As the Fermi level rises through the gap, the defect's charge seems to go from +2 to −1. (+2/−1) isn't settled, and came out 0.91 eV above the valence-band top and 3.55 eV below the conduction-band bottom. It takes more than one electron at once (negative U), and there the charge +1 lies 0.27 eV higher and 0 lies 0.39 eV higher.", "Counting from the valence-band top, the study from r²SCAN's energies, in the same gap, has (+2/−1) at 0.84 eV. Not all of that study's levels are settled.", "At a charge of −1, it has 6 O at 2.08 to 2.10 Å, where Mg had 6 O at 2.06 Å. At a charge of +2, with one unpaired electron and 87% of the atoms' spin on two O, it has 6 O at 1.87 to 2.17 Å, where Mg had 6 O at 2.06 Å, and lies 0.3 Å off the site, and one O atom has moved 1.5 Å off its site, and two O have formed a bond of 1.36 Å.", "At a charge of +2, HSE06 leaves a force of 2.1 eV/Å, net of any in the perfect cell, on an atom, so that state might gain up to some tenths of an eV by relaxing."]}, "run_times": {"this_property": ["Our DFT code, HSE06 single point with band energies (10 atoms, 4×4×4 k-mesh, bands at 5 k-points): 20 s on 16 vCPUs (AMD EPYC).", "Our DFT code, r²SCAN single point with band energies (10 atoms, 6×6×6 k-mesh, bands at 4 k-points): 6 s on 4 vCPUs (AMD EPYC).", "Our DFT code, r²SCAN DFPT Γ-point phonons, permittivity and Born charges with their ground state (10 atoms, 4×4×4 k-mesh, further k-points of its own for the field's response): 9 s on 16 vCPUs (AMD EPYC).", "pydefect, finite-size charge corrections, 26 runs: 2 to 4 s each on 4 vCPUs, summing to 63 s.", "Its runs, timed or not, include those on the perfect crystal, and the semilocal search for the defect's structures."]}}